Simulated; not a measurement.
{"fragment": "CO2", "formula": "CO2", "face": "Mo(110)", "about": "Part of a network of reactions for the thermal atomic layer deposition of Mo on itself. The slab was cut from the crystal at rev-vdW-DF2's lattice (a = 3.149 Å), and is 6.7 Å thick, with its lowest 50% of atoms held. In rev-vdW-DF2's tests of this slab with Cl, CO and an adatom, a finer k-mesh than the energies' moved an energy of adsorption by up to 0.03 eV (1.5%), a wider cell (where the site was the same) by 0.02 eV (0.8%), and more held layers by 0.02 eV (0.9%), where the percentages are of those energies' mean size. ", "method": "Plane-wave PAW DFT. rev-vdW-DF2 made the structures and vibrations, from starts that learned potentials proposed, and r²SCAN+rVV10, optB88-vdW and RPBE are single points on those structures. optB88-vdW is close kin to rev-vdW-DF2, so their agreement shows little, and RPBE has no dispersion, so it binds large fragments too weakly. A star marks what is adsorbed. Each fragment is alone in its cell on a clean face, where a film that grows is crowded and rough. Energies are electronic, with no zero-point energy unless they say so. The slab is Mo64, with its lowest 32 atoms held, in a cell of 1.12 nm² by 22.5 Å, with a dipole correction. Its k-mesh is 2×2 shifted for structures and 3×3 for energies, which are extrapolated from a Gaussian smearing of 0.2 eV. Each energy had a search for lower electronic states. rev-vdW-DF2's also tested for a magnet, and the other methods have spin only where it found one. Free molecules and solids were relaxed in rev-vdW-DF2 too, in cells and meshes of their own, and each method has one cutoff for them and the slab. Atoms count as bonded within 1.22 times the sum of their covalent radii plus 0.1 Å, and hollows of different stacking aren't told apart. Wavenumbers are with the slab held still, so by the reduced mass the stretch of a bond to one of its atoms is too low, by up to about half where that atom is much the lighter.", "search": "The learned potential PET-MAD relaxed 48 starts, which were made by docking it at random sites. It then tried 32 changes to the lowest. Another learned potential relaxed 48 more starts. DFT relaxed 3 of the proposed structures.", "known_errors": ["Against 9 binding energies of H, O and small molecules on Ru, Rh and Ir, derived from measurements, the mean absolute error was 0.33 eV (29% of the mean size) in rev-vdW-DF2, 0.49 (43%) in r²SCAN+rVV10, 0.33 (29%) in optB88-vdW and 0.29 (25%) in RPBE. In rev-vdW-DF2, all of them were too strong. RPBE's error is mostly that of NH₃ and two alkanes, which it binds too weakly or not at all. In rev-vdW-DF2, 7 differences between them of over 0.2 eV (0.61 on average) were 25% off, and 100% had the right sign. So rev-vdW-DF2 missed our pass mark (0.2 eV and 25%, with differences under 50% off and 85% right in sign). Trends between faces are barely tested. No measured case had a halogen, a precursor or a large ligand, or was on Mo or a compound.", "A random 75 early fragments were searched again, about three times as hard and from another seed. In rev-vdW-DF2 that found a state over 0.1 eV lower (3% of a mean formation energy) in 6 of them, by at most 0.8 eV. The larger ones among them had had about 50 to 65 starts on PET-MAD, where later ones have 112."], "first_starts_that_became_something_else_on_PET-MAD": {"CO* + O*": 18}, "adsorption_energy_eV": {"reaction": "CO2(g) → CO2*", "rev-vdW-DF2": -1.55, "r²SCAN+rVV10": -1.77, "optB88-vdW": -1.54, "RPBE": -0.58, "range": "1.19 eV, 88% of their mean size (0.23 eV without RPBE)", "signs": "agree"}, "formation_energy_eV": {"reaction": "2 H2O(g) + CH4(g) → CO2* + 4 H2(g)", "rev-vdW-DF2": 0.43, "r²SCAN+rVV10": 0.55, "optB88-vdW": 0.33, "RPBE": 1.44, "range": "1.11 eV, 161% of their mean size (0.22 eV without RPBE)", "signs": "agree"}, "desorption": {"about": "Whole, by detailed balance with an ideal gas, assuming that every collision sticks with no barrier, on 15 sites a nm². It may react sooner. The adsorbate's atoms vibrate harmonically on a rigid slab, with imaginary modes and those under 50 cm⁻¹ raised to that, which understates the entropy of what is loosely bound.", "°C": [200, 300, 400], "rev-vdW-DF2_zero_point_change_on_adsorbing_eV": -0.02, "free_energy_of_adsorption_at_10_Pa_eV": {"rev-vdW-DF2": [-0.37, -0.12, 0.13], "r²SCAN+rVV10": [-0.59, -0.34, -0.09], "optB88-vdW": [-0.36, -0.11, 0.14], "RPBE": [0.6, 0.85, 1.1]}, "log10_rate_constant_per_s": {"rev-vdW-DF2": [0.1, 3.0, 5.0], "r²SCAN+rVV10": [-2.2, 1.1, 3.3], "optB88-vdW": [0.2, 3.1, 5.1], "RPBE": [10.5, 11.6, 12.3], "range": [12.7, 10.5, 9.0], "range_without_RPBE": [2.4, 2.0, 1.8]}}, "in_rev-vdW-DF2": {"bonded": "O to 2 Mo (×2); C to 2 Mo", "bonds_to_the_slab_Å": {"O1–Mo(s)": [2.16, 2.27], "C2–Mo(s)": [2.1, 2.22], "O3–Mo(s)": [2.16, 2.27]}, "own_bonds_Å": {"O1–C2": 1.36, "C2–O3": 1.36}, "bader_charge_e": -1.47, "bader_charges_e": {"O1": -1.07, "C2": 0.67, "O3": -1.07}, "work_function_eV": {"clean": 4.84, "with_it": 5.06}, "d_band_centre_of_the_bonded_atoms_when_clean_eV": -0.21, "largest_move_of_a_slab_atom_Å": 0.16, "wavenumbers_cm-1": "181 223 245 334 375 510 688 1006 1035", "poses_and_their_eV_above_it_on_the_structures_mesh": [["O to 2 Mo (×2); C to 2 Mo", 0.0], ["O to 2 Mo; C to 3 Mo; O to 1 Mo", 0.04], ["O to 1 Mo; C to 3 Mo; O to 2 Mo", 0.32]], "structure_Å": "O1 0.00 0.00 1.79; C2 -0.51 1.23 1.51; O3 -1.83 1.30 1.79; Mo(s) -1.50 -0.17 0.09; Mo(s) 1.32 -0.25 0.10; Mo(s) 0.35 2.44 0.02; Mo(s) -2.51 2.46 0.10"}, "run_times": ["a search for a fragment's poses with the learned potential PET-MAD (67 atoms): 138 s on 16 vCPUs (AMD EPYC).", "relaxations with a learned potential, and not DFT (67 atoms): 6 s on one shared H100.", "rev-vdW-DF2 relaxation of a slab, 4 runs (64 to 67 atoms): 29 to 107 s each on 16 vCPUs (AMD EPYC).", "rev-vdW-DF2 single point on a slab, with a search for lower electronic states, 4 runs (64 to 67 atoms): 19 to 242 s each on 16 vCPUs (AMD EPYC).", "r²SCAN+rVV10 single point on a slab, with a search for lower electronic states, 2 runs (64 to 67 atoms): 123 to 139 s each on 16 vCPUs (AMD EPYC).", "optB88-vdW single point on a slab, with a search for lower electronic states, 2 runs (64 to 67 atoms): 37 to 41 s each on 16 vCPUs (AMD EPYC).", "RPBE single point on a slab, with a search for lower electronic states, 2 runs (64 to 67 atoms): 32 to 38 s each on 16 vCPUs (AMD EPYC).", "rev-vdW-DF2 force constants of an adsorbate by finite differences in the DFT code (67 atoms): 216 s on 16 vCPUs (AMD EPYC)."]}